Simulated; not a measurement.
{"formula": "LiYbBi", "space_group": "P6_3mc", "property": "electric field gradients and quadrupole couplings", "method": {"name": "r²SCAN+rVV10", "program": "dft", "known_error": "In our tests on 74 crystals, 83 quadrupole couplings of various elements lay typically 10% from the measured ones, and within 25% four times in five, though small ones can be far off."}, "notes": ["The gradients are for atoms at rest. Vzz is the tensor's principal value of largest size. A coupling is the size of eQVzz/h, for the isotope's tabulated quadrupole moment Q (Stone, IAEA, INDC(NDS)-0833, 2021, and for Bi arXiv:2503.19488). A site's number counts its element's sites in the structure's order. The gradients are calculated with harder PAW data than usual, which can change the gradients at elements other than Bi by about a tenth.", "Spin–orbit coupling is left out, which can move the gradients at and beside Yb and Bi. In our tests it moved some heavy elements' by next to nothing, and Bi's in Bi₂Se₃ by over half.", "The remaining notes are on the crystal's structure and ground state.", "A real form can lie above another if it is made at high pressure or temperature. DFT can also misrank two forms, as r²SCAN puts rutile above anatase, and hcp Co above bcc.", "r²SCAN binds trivalent Yb too weakly, by about 0.6 eV for each Yb atom beyond its usual error, and divalent YbCl₂ by 0.4, in our tests against measurement."], "caution": "Some of these results are doubtful; see the notes after them.", "structure": {"cell": {"a": 9.509, "c": 7.526}, "sites": [["Li", "2b", "1/3", "2/3", 0], ["Li", "6c", 0.1667, 0.8333, 0.349], ["Yb", "2a", 0, 0, 0.1502], ["Yb", "6c", 0.4841, 0.5159, 0.6609], ["Bi", "2b", "1/3", "2/3", 0.3926], ["Bi", "6c", 0.1667, 0.8333, 0.9259]], "relaxed_in": "r²SCAN+rVV10", "starting_structure": "a calculated one from the Materials Project"}, "values": {"sites": {"Li1": {"Vzz_1e21_V_per_m2": 0.03}, "Li2": {"Vzz_1e21_V_per_m2": 0.07, "asymmetry": 0.01, "isotope": "7Li", "quadrupole_coupling_size_MHz": 0.066, "highest_NQR_line_MHz": 0.033}, "Yb1": {"Vzz_1e21_V_per_m2": null}, "Yb2": {"Vzz_1e21_V_per_m2": null}, "Bi1": {"Vzz_1e21_V_per_m2": -2.43, "asymmetry": 0.0, "Vzz_axis": "along c (towards a neighbouring Li)", "isotope": "209Bi", "quadrupole_coupling_size_MHz": 24.8, "highest_NQR_line_MHz": 4.13}, "Bi2": {"Vzz_1e21_V_per_m2": -7.88, "asymmetry": 0.95, "Vzz_axis": "at 49° to its shortest bond (to Li)", "isotope": "209Bi", "quadrupole_coupling_size_MHz": 80.4, "highest_NQR_line_MHz": 12.4}}}, "ground_state": {"method": "r²SCAN+rVV10", "program": "dft", "energy_above_hull_meV_per_atom": 9, "magnetic_order": "none"}, "notes_on_the_results": {"notes": ["In 10²¹ V/m², Vzz comes out as −1.84 (asymmetry 0.00) at Yb1 and −2.46 (asymmetry 0.17) at Yb2. That isn't given as a value, since the f shell may be partly filled, and this calculation can't be relied on for which of its orbitals are filled.", "By Löwdin's projections, Bi1's p orbital along the axis of Vzz holds 1.38 electrons, and the two across it 1.37 each on average; Bi2's p orbital along the axis of Vzz holds 1.37 electrons, and the two across it 1.35 each on average. These counts move charge from anions to cations, so they compare only between sites with like neighbours, and to about 0.03 electron. In our tests an imbalance of under 0.2 electron followed the gradient poorly.", "At Li1 and Li2, a coarser mesh of k-points may change the gradient by up to a quarter, or by 0.04 × 10²¹ V/m² where it is small.", "At Li1 the asymmetry comes out as 0.00, and 7Li's coupling and highest NQR line as 0.033 and 0.017 MHz. Only Vzz is given as a value, and it shows only that the gradient is near zero, since in a metal so small a one may be mostly the k-mesh's noise.", "Where the asymmetry is near 1, Vzz's sign and axis say little.", "The remaining notes are on the crystal's structure and ground state.", "The crystal lies 9 meV per atom above another structure of this formula, one from the Materials Project in space group Pnma.", "r²SCAN puts ytterbium's filled 4f states too high, which often closes a gap. In that functional the crystal's electrons nearly fill whole bands, so the real one may well be a semiconductor.", "Spin–orbit coupling takes the ground state's density of states at the Fermi level from 0.23 to 3.82 per eV per atom. So large a change may come from a sharp peak, and is then unreliable."]}, "run_times": {"this_property": ["r²SCAN+rVV10 single point with electric field gradients, 2 runs (24 atoms, 800 eV cutoff): 4.4 min (189 k-points) and 7.8 min (441 k-points) on 16 vCPUs (Intel Xeon).", "r²SCAN+rVV10 single point (24 atoms, 189 k-points): 79 s on 16 vCPUs (AMD EPYC).", "Together these used 3.6 vCPU-hours."]}}